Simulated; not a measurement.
{"step": "CHCHCCHCHC* → CHCHCCHCH* + C*", "face": "Rh(100)", "about": "Part of a network of reactions for the thermal atomic layer deposition of Rh on itself. The slab was cut from the crystal at rev-vdW-DF2's lattice (a = 3.811 Å), and is 7.6 Å thick, with its lowest 60% of atoms held. In rev-vdW-DF2 its surface energy is 14% above that of the lowest face that was tried, (111). In rev-vdW-DF2's tests of this slab with Cl, CO and an adatom, a finer k-mesh than the energies' moved an energy of adsorption by up to 0.01 eV (0.6%), a wider cell (where the site was the same) by 0.007 eV (0.4%), and more held layers by 0.02 eV (1.1%), where the percentages are of those energies' mean size.", "method": "Plane-wave PAW DFT in our DFT code. rev-vdW-DF2 made the structures and vibrations, from starts that learned potentials proposed, and r²SCAN+rVV10, optB88-vdW and RPBE are single points on those structures. optB88-vdW is close kin to rev-vdW-DF2, so their agreement shows little, and RPBE has no dispersion, so it binds large fragments too weakly. A star marks what is adsorbed. Each fragment is alone in its cell on a clean face, where a film that grows is crowded and rough. Energies are electronic, with no zero-point energy unless they say so. The slab is Rh80, with its lowest 48 atoms held, in a cell of 1.16 nm² by 25 Å, with a dipole correction. Its k-mesh is 2×2 shifted for structures and 3×3 for energies, which are extrapolated from a Gaussian smearing of 0.2 eV. Each energy had a search for lower electronic states. rev-vdW-DF2's also tested for a magnet, and the other methods have spin only where it found one. Wavenumbers are with the slab held still, so by the reduced mass the stretch of a bond to one of its atoms is too low, by up to about half where that atom is much the lighter. Reactants and products are each at their lowest found, and apart, from runs that aren't among those timed here. Atoms count as bonded within 1.22 times the sum of their covalent radii plus 0.1 Å, and hollows of different stacking aren't told apart.", "search": "The learned potential PET-MAD began 18 scans and 40 guesses with the bonds half made, and refined the lowest, which it also tried at 24 other places. Another learned potential climbed from 32 copies of the lowest tops. DFT tried 2 of the lowest paths, and a lower one may exist. Moves between sites and conformers are taken to be faster than the step. One calculator jumped between all these structures, which is the likely cause of any warning on its trajectory's energy.", "known_errors": ["Against 15 barriers of small molecules on Ru, Rh, Ir and NiAl, derived from measurements (three are those of functionals that match molecular beams, one of them RPBE), the mean absolute error was 0.41 eV (46% of the mean size) in rev-vdW-DF2, 0.50 (55%) in r²SCAN+rVV10, 0.35 (39%) in optB88-vdW and 0.16 (18%) in RPBE. On average rev-vdW-DF2 put the 7 from the gas 0.56 eV (77%) too low, the 5 splittings on the surface 0.29 eV (31%) too low and the 3 recombinations 0.28 eV (22%) too high. In rev-vdW-DF2, 29 differences between them of over 0.2 eV (0.87 on average) were 58% off, and 86% had the right sign. So rev-vdW-DF2 missed our pass mark (0.2 eV and 25%, with differences under 50% off and 85% right in sign). RPBE met it. Trends between faces are barely tested. No measured case had a halogen, a precursor or a large ligand, or was on Mo or a silicide.", "A random 162 steps were searched again on PET-MAD alone, about three times as hard and from another seed. In rev-vdW-DF2 its top was over 0.1 eV lower (about 14% of a typical barrier) in 24, and that much higher in 11. Only 10 of the lower ones were converged saddles that lead to the products, and those were at most 0.5 eV lower.", "As a test of the program alone, VASP made r²SCAN+rVV10 single points on the same structures for 1099 steps of smaller fragments without spin. Its barriers differed from our DFT code's by a mean 0.004 eV (0.6% of their mean size), and by at most 0.03."], "outcome": "The top is a saddle that was converged on DFT's forces, with a negative curvature along its mode. DFT relaxations from its two sides gave the structures before and after it. Those could stop at 0.05 eV/Å, so either may be a shelf and no true minimum.", "top_above_the_reactants_eV": {"rev-vdW-DF2": 0.72, "r²SCAN+rVV10": 0.66, "optB88-vdW": 0.81, "RPBE": 0.84, "range": "0.18 eV, 24% of their mean size (0.15 eV without RPBE)"}, "reaction_energy_eV": {"rev-vdW-DF2": -0.66, "r²SCAN+rVV10": -0.82, "optB88-vdW": -0.63, "RPBE": -0.56, "range": "0.26 eV, 39% of their mean size (0.19 eV without RPBE)", "signs": "agree"}, "rates": {"about": "By transition-state theory, at kT/h over the highest in free energy of the top and the two sides, with no tunnelling, diffusion or count of equivalent paths. Where two fragments meet, a constant is per site, and is to be multiplied by both coverages. The adsorbate's atoms vibrate harmonically on a rigid slab, with imaginary modes and those under 50 cm⁻¹ raised to that, which understates the entropy of what is loosely bound.", "°C": [200, 300, 400], "forward": {"rev-vdW-DF2_zero_point_change_to_the_top_eV": -0.06, "rev-vdW-DF2_prefactor_over_the_top_at_300_°C_per_s": "7.2e+12", "log10_rate_constant_per_s": {"rev-vdW-DF2": [5.7, 7.0, 7.9], "r²SCAN+rVV10": [6.3, 7.5, 8.3], "optB88-vdW": [4.8, 6.2, 7.3], "RPBE": [4.4, 5.9, 7.0], "range": [1.9, 1.6, 1.3], "range_without_RPBE": [1.5, 1.3, 1.0]}}, "backward": {"rev-vdW-DF2_zero_point_change_to_the_top_eV": -0.02, "rev-vdW-DF2_prefactor_over_the_top_at_300_°C_per_s": "5.2e+12", "log10_rate_constant_per_s": {"rev-vdW-DF2": [-1.8, 0.7, 2.5], "r²SCAN+rVV10": [-2.9, -0.2, 1.7], "optB88-vdW": [-2.4, 0.3, 2.1], "RPBE": [-2.0, 0.6, 2.4], "range": [1.1, 0.9, 0.8], "range_without_RPBE": [1.1, 0.9, 0.8]}}}, "in_rev-vdW-DF2": {"apart": {"CHCHCCHCHC*": "C to 4 Rh; C to 1 Rh (×3); C to 2 Rh (×2)", "CHCHCCHCH*": "C to 2 Rh (×3); C to 1 Rh (×2)", "C*": "C to 5 Rh"}, "along_the_path": {"before": {"eV_against_the_top_on_the_structures_mesh": -0.44, "parting_C1–C2_Å": 1.45, "bonded": "C to 4 Rh; C to 1 Rh (×3); C to 2 Rh (×2)"}, "top": {"eV_against_the_top_on_the_structures_mesh": 0.0, "parting_C1–C2_Å": 1.63, "bonded": "C to 5 Rh; C to 2 Rh (×3); C to 1 Rh (×2)"}, "after": {"eV_against_the_top_on_the_structures_mesh": -0.79, "parting_C1–C2_Å": 2.5, "bonded": "C to 5 Rh; C to 2 Rh (×3); C to 1 Rh (×2)"}}, "at_the_top": {"bonds_to_the_slab_Å": {"C1–Rh(s)": [2.0, 2.03, 2.05, 2.05, 2.33], "C2–Rh(s)": [2.15, 2.19], "C4–Rh(s)": [2.26], "C6–Rh(s)": [2.01, 2.07], "C7–Rh(s)": [2.35], "C9–Rh(s)": [2.04, 2.08]}, "own_bonds_Å": {"C1–C2": 1.63, "C2–C4": 1.47, "C4–C6": 1.45, "C6–C7": 1.44, "C7–C9": 1.44}, "bader_charge_e": -0.93, "bader_charges_e": {"C1": -0.44, "C2": -0.17, "C4": -0.05, "C6": -0.19, "C7": -0.07, "C9": -0.22}, "work_function_eV": {"clean": 5.37, "with_it": 4.75}, "d_band_centre_of_the_bonded_atoms_when_clean_eV": -1.76, "largest_move_of_a_slab_atom_Å": 0.28, "wavenumbers_cm-1": "185i 158 245 267 277 346 384 445 491 498 508 527 554 627 703 814 839 882 984 1007 1133 1160 1173 1192 1324 1357 2952 2956 2969 2999", "structure_Å": "C1 0.00 0.00 0.50; C2 -0.06 -1.07 1.72; H3 -0.05 -0.44 2.62; C4 0.53 -2.40 1.94; H5 1.16 -2.47 2.84; C6 0.00 -3.67 1.47; C7 0.51 -4.91 1.99; H8 1.18 -4.87 2.86; C9 0.05 -6.22 1.59; H10 0.11 -7.00 2.36; Rh(s) 0.02 0.08 -1.83; Rh(s) -1.48 -1.29 0.12; Rh(s) -1.36 1.48 0.07; Rh(s) 1.53 -1.31 0.23; Rh(s) 1.39 1.44 0.06; Rh(s) -1.38 -3.91 0.04; Rh(s) 1.49 -3.99 0.06; Rh(s) -1.30 -6.61 0.11; Rh(s) 1.38 -6.67 0.06"}}, "run_times": ["a search for a fragment's poses with the learned potential PET-MAD (90 atoms): 1,191 s on 16 vCPUs (Intel Xeon).", "a search for a step's saddles with the learned potential PET-MAD (90 atoms): 1,509 s on 16 vCPUs (AMD EPYC).", "rev-vdW-DF2 search for a saddle and its ends in our DFT code, with the learned potential PET-MAD choosing the steps (90 atoms): 1,299 s on 16 vCPUs (Intel Xeon).", "rev-vdW-DF2 relaxation of a slab in our DFT code (80 atoms): 67 s on 16 vCPUs (Intel Xeon).", "rev-vdW-DF2 single point on a slab in our DFT code, with a search for lower electronic states, 3 runs (80 to 90 atoms): 36 to 707 s each on 16 vCPUs (AMD EPYC, Intel Xeon).", "r²SCAN+rVV10 single point on a slab in our DFT code, with a search for lower electronic states, 2 runs (80 to 90 atoms): 157 to 253 s each on 16 vCPUs (AMD EPYC, Intel Xeon).", "optB88-vdW single point on a slab in our DFT code, with a search for lower electronic states, 2 runs (80 to 90 atoms): 127 to 129 s each on 16 vCPUs (Intel Xeon).", "RPBE single point on a slab in our DFT code, with a search for lower electronic states, 2 runs (80 to 90 atoms): 60 to 153 s each on 16 vCPUs (Intel Xeon).", "searches for saddles and their ends with a learned potential, and not DFT (90 atoms): 27 s on one shared H100.", "rev-vdW-DF2 force constants of an adsorbate by finite differences in our DFT code, 2 runs (90 atoms): 1,267 to 1,270 s each on 16 vCPUs (Intel Xeon)."]}